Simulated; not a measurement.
{"material": "amorphous LaAlO₃", "defect": "Ga in place of La", "method": "These results are calculated by density functional theory, in the hybrid HSE06 unless a key names another functional. The film is modelled by 6 periodic cells, with no surface, which were chosen from 8 for a low energy and a wide gap. First the learned potential PET-MAD-S 1.6 quenched them from the melt at about 60 K/ps, with springs to keep hot anions from pairing. r²SCAN then aged each by keeping whichever of over 100 local disturbances lowered it, and r²SCAN+rVV10 relaxed it to zero stress. Plain r²SCAN then relaxed its atoms once more. Each site is a random La atom of a cell. The film only relaxes about the defect, and isn't melted or annealed with it, so an impurity that was there during growth may be bonded otherwise. Our plane-wave PAW DFT code relaxed each charge at fixed volume and spin, first in r²SCAN (500 eV) from distorted starts and from the neighbouring charges' structures, and then in HSE06 (450 eV) from the best of those, at the k-point (¼, ¼, ¼), with Γ too for the band edges. Spin–orbit coupling and zero-point motion are left out. Charged cells have Kumagai and Oba's correction, and vertical levels that of Gake et al., both in our own code, with the film's dielectric constants from perturbation theory in r²SCAN, at Γ in one to three of its cells.", "known_error": "In our tests, mostly on vacancies, H and main-group guests in oxides and nitrides, a site's thermodynamic level in HSE06 moved by 0.05 eV in VASP at the same structures (root mean square), by 0.2 in a cell four times as large, and by 0.2 with 60% more starts, which moved a mean of six sites by 0.1. Most hardly moved, and a few by 1 eV or more. Those starts moved HSE06's vertical levels by 0.4 eV, and formation energies in both HSE06 and r²SCAN by 0.2, apart from two sites in Si₃N₄. Where we compared them, HSE06's gaps of such cells lay from about 1.5 eV under measured ones (SiO₂ and AlN) to about 1 over (Nb₂O₅), so whether a level near an edge is in a real film's gap isn't settled.", "check_against_measurements": "In HSE06, eleven vertical levels in amorphous oxides were 0.9 eV from measured absorption, photoemission and detrapping energies (root mean square), which misses our bar of 0.6, though an absorption also has the attraction that these leave out. The error in a change was 1.2 eV, against 2.1 for predicting none. HSE06's thermodynamic levels in two silicate glasses failed against redox potentials in melts: under 80% of pairs were in order, and changes were worse than predicting none. A melt compensates each charge and these cells don't, and the errors follow the defect's charge, by about 1 eV for each unit.", "definitions": "A level is the Fermi level at which two relaxed charges are equal in energy, whatever barrier lies between them. A vertical level keeps the atoms of its first charge, and has no attraction between electron and hole. Each method's edges are its own highest filled and lowest empty levels of the same cell with nothing added. They can be tail states, and they and the film's own traps can lie on the miscoordinated atoms that a fast quench leaves. U is the level at which a charge gains an electron less that at which it loses one. It is given only at sites where every carrier is on or beside the defect, and the spin on the Ga changes in both steps with no bond between anions made or broken, so its mean needn't be the difference of the mean levels. A carrier counts as spread if under about half of it lies in a sphere of 15 atoms' volume. So small a cell can't hold a shallow, hydrogen-like state. A state with no unpaired electron is spin-restricted. Each method has its own state of each charge, which is the lowest that it found, except that one with a spread carrier has to be 0.7 eV lower to count, and one with a carrier trapped elsewhere 0.5 eV. Charges that weren't tried can be lower, as the film itself can trap further carriers. A bond is any contact within 0.45 Å of the covalent radii's sum that no third atom bridges at over 80°. Formation energies have the Fermi level at the method's own valence edge, and exchange atoms with α-Ga and double hcp La. They leave out what the glass itself gained, where undoing the defect shows a gain. If the Ga held all the change, its formal valence would be the charge plus 3. An atom's spin or share is that in its Voronoi cell.", "charges_tried": ["+1", "0", "−1", "−2"], "site": "1 of 6", "place_angstrom": [10.33, 4.53, 4.85], "bonds_of_the_La_that_was_there_in_r2scan": "O at 2.36, O at 2.45, O at 2.47, O at 2.58, O at 2.64, O at 2.77, O at 2.79 Å", "the_host_cells_atoms_by_number_of_bonds_in_r2scan": {"Al": {"4": 18, "5": 3}, "La": {"6": 6, "7": 9, "8": 5, "9": 1}, "O": {"3": 19, "4": 42, "5": 2}}, "structure_before_relaxing_made_from_the_r2scan_host": {"lattice_angstrom": [[11.308, -0.097, 0.206], [-0.097, 11.416, 0.007], [0.204, 0.007, 11.607]], "positions_angstrom": {"Al1": [1.47, 2.74, 6.25], "Al2": [2.61, 8.55, 4.9], "Al3": [5.11, 5.37, 9.05], "Al4": [10.72, 0.56, 5.37], "Al5": [3.9, 3.0, 1.41], "Al6": [9.84, 9.94, 7.42], "Al7": [2.59, 4.5, 3.79], "Al8": [10.85, 7.65, 5.43], "Al9": [9.4, 4.23, 0.49], "Al10": [3.88, 0.74, 11.05], "Al11": [4.68, 2.21, 4.29], "Al12": [1.26, 10.45, 0.66], "Al13": [3.54, 9.13, 10.35], "Al14": [1.08, 6.88, 10.67], "Al15": [7.06, 7.38, 7.76], "Al16": [10.46, 9.15, 10.4], "Al17": [0.74, 9.8, 3.15], "Al18": [0.61, 4.41, 1.35], "Al19": [4.67, 7.02, 3.39], "Al20": [3.34, 0.16, 5.91], "Al21": [7.64, 9.97, 2.11], "La22": [6.93, 4.98, 2.39], "La23": [7.05, 3.17, 10.75], "La24": [7.0, 4.27, 6.32], "La25": [4.63, 10.68, 2.52], "La26": [1.61, 1.46, 2.86], "La27": [2.09, 5.69, 7.29], "La28": [3.55, 5.96, 0.56], "La29": [10.14, 7.19, 1.77], "La30": [7.06, 10.79, 10.01], "La31": [7.03, 7.64, 11.42], "La32": [4.37, 8.85, 7.37], "La33": [9.77, 5.81, 8.59], "La34": [1.37, 3.31, 9.9], "La35": [1.24, 11.2, 8.58], "La36": [10.24, 0.76, 11.65], "La37": [6.98, 11.3, 6.13], "La38": [7.73, 7.98, 4.71], "La39": [4.73, 2.14, 8.08], "La40": [9.42, 1.89, 8.11], "La41": [8.16, 1.67, 3.16], "O42": [8.83, -0.09, 1.9], "O43": [5.46, 1.11, 10.31], "O44": [1.05, 4.07, 3.05], "O45": [3.28, 5.95, 3.18], "O46": [8.37, 1.33, 10.23], "O47": [6.22, 4.05, 8.69], "O48": [2.42, 3.74, 0.78], "O49": [3.03, 7.37, 6.08], "O50": [0.83, 0.72, 0.96], "O51": [9.27, 3.98, 6.99], "O52": [4.03, 8.61, 3.82], "O53": [9.3, 4.18, 10.26], "O54": [8.14, 8.28, 2.21], "O55": [8.94, 9.78, 10.97], "O56": [5.25, 9.03, 9.96], "O57": [11.01, 3.25, 0.4], "O58": [10.76, 9.21, 8.68], "O59": [0.01, 11.2, 3.86], "O60": [0.2, 9.25, 1.59], "O61": [5.29, 3.91, 0.98], "O62": [2.28, 4.11, 5.46], "O63": [8.03, 6.43, 6.65], "O64": [5.95, 1.5, 3.35], "O65": [5.06, 2.96, 5.77], "O66": [0.86, 5.82, 9.3], "O67": [6.89, 10.2, 3.76], "O68": [5.47, 5.98, 10.64], "O69": [3.55, 4.52, 8.88], "O70": [0.3, 2.2, 5.05], "O71": [9.04, 0.99, 5.26], "O72": [10.21, 4.85, 2.09], "O73": [9.87, 6.86, 4.19], "O74": [2.8, 9.53, 8.83], "O75": [7.05, 1.78, 7.45], "O76": [2.47, 1.4, 6.81], "O77": [3.68, 3.2, 3.19], "O78": [5.31, 6.98, 1.72], "O79": [2.21, 10.49, 2.44], "O80": [11.23, 1.38, 9.61], "O81": [0.78, 3.56, 7.61], "O82": [0.45, 10.33, 10.75], "O83": [5.43, 6.63, 7.86], "O84": [3.59, 0.8, 4.32], "O85": [8.13, 3.95, 4.2], "O86": [8.21, 5.77, 0.66], "O87": [6.28, 10.05, 0.96], "O88": [6.06, 6.34, 4.24], "O89": [0.99, 5.96, 0.57], "O90": [4.71, 11.34, 6.86], "O91": [3.79, 1.29, 1.13], "O92": [8.23, 3.04, 1.16], "O93": [2.86, 1.42, 9.79], "O94": [11.26, 6.31, 6.47], "O95": [3.17, 10.48, 11.45], "O96": [10.81, 7.54, 10.97], "O97": [0.94, 8.45, 4.29], "O98": [9.76, 8.92, 5.99], "O99": [7.98, 7.35, 9.24], "O100": [2.65, 7.69, 10.85], "O101": [6.69, 8.86, 6.8], "O102": [10.95, -0.05, 6.99], "O103": [2.56, 10.01, 5.87], "O104": [8.41, 10.8, 7.94], "Ga105": [10.33, 4.53, 4.85]}}, "gap_in_hse06_ev": 5.22, "gap_in_r2scan_ev": 4.06, "levels": [{"charges": "+1/0", "above_valence_edge_in_hse06_ev": 0.54, "below_conduction_edge_in_hse06_ev": 4.67, "above_valence_edge_in_r2scan_ev": -0.09, "notes_on_hse06": ["Here the spin changes on the atoms beside the Ga, and hardly on the Ga itself."]}, {"charges": "0/−1", "above_valence_edge_in_hse06_ev": 4.05, "below_conduction_edge_in_hse06_ev": 1.17, "above_valence_edge_in_r2scan_ev": 3.26}, {"charges": "−1/−2", "above_valence_edge_in_hse06_ev": 3.47, "below_conduction_edge_in_hse06_ev": 1.75, "above_valence_edge_in_r2scan_ev": 2.72}, {"charges": "0/−2", "above_valence_edge_in_hse06_ev": 3.76, "below_conduction_edge_in_hse06_ev": 1.46, "above_valence_edge_in_r2scan_ev": 2.99}], "vertical_levels": [{"from_charge": "+1", "to_charge": "0", "above_valence_edge_in_hse06_ev": 2.23, "below_conduction_edge_in_hse06_ev": 2.99}, {"from_charge": "−1", "to_charge": "0", "above_valence_edge_in_hse06_ev": 1.71, "below_conduction_edge_in_hse06_ev": 3.51}, {"from_charge": "−1", "to_charge": "−2", "above_valence_edge_in_hse06_ev": 5.05, "below_conduction_edge_in_hse06_ev": 0.17}, {"from_charge": "−2", "to_charge": "−1", "above_valence_edge_in_hse06_ev": 1.3, "below_conduction_edge_in_hse06_ev": 3.91}], "u_by_charge_in_hse06_ev": {"−1": -0.58}, "states_in_hse06": [{"charge": "+1", "unpaired_electrons": 1, "carriers": "on or beside the defect", "lowest_of_the_charges_tried_at_fermi_levels": "below 0.54 eV", "formation_energy_in_r2scan_ev": 5.5, "correction_included_in_hse06_ev": -0.13, "bonds_of_the_added_Ga": "O at 1.84, O at 1.96, O at 1.97, O at 1.98, O at 2.03 Å", "atoms_with_most_spin": [{"atom": "O51", "spin": 0.78, "from_the_added_atom_angstrom": 2.0, "bonds": "Ga at 2.03, La at 2.52, La at 2.57, La at 2.97 Å"}, {"atom": "O81", "spin": 0.17, "from_the_added_atom_angstrom": 3.8, "bonds": "Al at 1.75, La at 2.47, La at 2.59, La at 2.92 Å"}], "other_minima": [{"uncorrected_energy_over_this_in_hse06_ev": -0.26, "unpaired_electrons": 1, "carriers": "some trapped elsewhere in the film"}, {"uncorrected_energy_over_this_in_hse06_ev": -0.24, "unpaired_electrons": 1, "carriers": "some trapped elsewhere in the film"}, {"uncorrected_energy_over_this_in_hse06_ev": 0.1, "unpaired_electrons": 1}], "unpaired_electrons_tried_in_either_method": [1], "starts": {"HSE06": 4, "r²SCAN": 11}, "largest_force_ev_per_angstrom": 0.044, "relaxed_positions_of_atoms_that_moved_over_0.15_angstrom": {"Al4": [10.77, 0.39, 5.37], "Al7": [2.49, 4.4, 3.71], "Al8": [10.81, 7.8, 5.45], "Al11": [4.86, 2.41, 4.31], "Al20": [3.56, 0.22, 5.87], "Al21": [7.67, 10.22, 2.17], "La24": [6.82, 4.11, 6.23], "La25": [4.6, 10.47, 2.48], "La27": [1.98, 5.63, 7.19], "La33": [9.82, 6.08, 8.93], "La38": [7.62, 8.09, 4.6], "La41": [8.81, 2.23, 3.36], "O42": [8.71, 0.28, 2.05], "O44": [1.12, 3.78, 2.84], "O48": [2.49, 3.7, 0.56], "O49": [2.95, 7.43, 6.21], "O51": [9.62, 4.18, 7.2], "O53": [9.19, 4.37, 10.33], "O54": [8.3, 8.57, 2.34], "O55": [9.02, 9.93, 11.04], "O59": [-0.01, 11.05, 3.82], "O63": [8.14, 6.29, 6.69], "O64": [6.51, 2.68, 3.82], "O65": [4.8, 3.06, 5.91], "O67": [6.73, 10.27, 3.75], "O70": [0.4, 1.95, 4.94], "O73": [9.76, 6.93, 4.3], "O75": [7.2, 2.0, 7.17], "O81": [0.65, 3.44, 7.54], "O84": [4.18, 0.76, 4.3], "O85": [8.58, 4.34, 4.59], "O86": [8.13, 5.92, 0.8], "O90": [4.81, 11.38, 7.0], "O92": [8.17, 3.18, 1.19], "O94": [11.06, 6.41, 6.51], "O103": [2.75, 10.08, 5.77], "Ga105": [9.58, 5.47, 5.63]}}, {"charge": "0", "unpaired_electrons": 0, "lowest_of_the_charges_tried_at_fermi_levels": "above 0.54 eV and below 3.76 eV", "formation_energy_in_r2scan_ev": 5.41, "bonds_of_the_added_Ga": "O at 1.86, O at 1.95, O at 1.96, O at 1.98, O at 2.08 Å", "unpaired_electrons_tried_in_either_method": [0], "starts": {"HSE06": 2, "r²SCAN": 12}, "largest_force_ev_per_angstrom": 0.019, "relaxed_positions_of_atoms_that_moved_over_0.15_angstrom": {"Al7": [2.51, 4.4, 3.7], "Al11": [4.88, 2.39, 4.33], "Al20": [3.59, 0.18, 5.86], "Al21": [7.67, 10.21, 2.16], "La24": [6.9, 4.09, 6.31], "La25": [4.6, 10.46, 2.47], "La33": [9.76, 5.94, 8.84], "La38": [7.62, 8.06, 4.61], "La41": [8.79, 2.2, 3.35], "O42": [8.73, 0.25, 2.04], "O44": [1.13, 3.79, 2.84], "O45": [3.25, 5.84, 3.09], "O48": [2.52, 3.68, 0.58], "O49": [2.94, 7.41, 6.2], "O51": [9.28, 4.16, 7.19], "O53": [9.19, 4.31, 10.35], "O54": [8.28, 8.55, 2.31], "O55": [9.02, 9.91, 11.02], "O64": [6.52, 2.62, 3.79], "O65": [4.84, 3.03, 5.94], "O67": [6.73, 10.26, 3.74], "O70": [0.47, 1.97, 4.98], "O73": [9.75, 6.91, 4.29], "O75": [7.13, 1.91, 7.26], "O76": [2.59, 1.36, 6.7], "O81": [0.9, 3.42, 7.61], "O84": [4.19, 0.74, 4.29], "O85": [8.52, 4.36, 4.5], "O86": [8.14, 5.9, 0.8], "O90": [4.83, 11.33, 6.99], "O94": [11.02, 6.34, 6.5], "O103": [2.75, 10.06, 5.76], "Ga105": [9.51, 5.39, 5.68]}}, {"charge": "−1", "unpaired_electrons": 1, "carriers": "on or beside the defect", "formation_energy_in_r2scan_ev": 8.67, "correction_included_in_hse06_ev": 0.31, "bonds_of_the_added_Ga": "O at 1.87, O at 1.94, O at 1.96 Å", "atoms_with_most_spin": [{"atom": "Ga105", "spin": 0.6}, {"atom": "O85", "spin": 0.1, "from_the_added_atom_angstrom": 1.9, "bonds": "Ga at 1.87, La at 2.43, La at 2.50, La at 2.54 Å"}], "unpaired_electrons_tried_in_either_method": [1], "starts": {"HSE06": 1, "r²SCAN": 15}, "largest_force_ev_per_angstrom": 0.019, "relaxed_positions_of_atoms_that_moved_over_0.15_angstrom": {"Al9": [9.36, 4.35, 0.58], "Al11": [4.82, 2.38, 4.3], "Al20": [3.52, 0.18, 5.84], "Al21": [7.62, 10.11, 2.17], "La22": [6.73, 4.81, 2.43], "La24": [7.17, 4.16, 6.36], "La25": [4.57, 10.52, 2.45], "La28": [3.55, 5.89, 0.41], "La41": [8.47, 1.88, 3.25], "O42": [8.72, 0.09, 1.91], "O44": [1.12, 3.86, 2.91], "O51": [9.08, 3.94, 7.53], "O52": [3.93, 8.55, 3.72], "O53": [9.14, 4.42, 10.44], "O54": [8.25, 8.49, 2.39], "O61": [5.23, 3.88, 0.84], "O64": [6.32, 2.39, 3.46], "O67": [6.73, 10.35, 3.74], "O69": [3.46, 4.69, 9.02], "O70": [0.52, 1.97, 5.02], "O76": [2.62, 1.4, 6.72], "O81": [0.93, 3.48, 7.61], "O84": [4.01, 0.78, 4.26], "O85": [8.34, 4.25, 4.16], "O86": [8.19, 5.89, 0.94], "O94": [11.29, 6.58, 6.78], "O103": [2.67, 10.07, 5.75], "Ga105": [10.09, 4.91, 4.08]}}, {"charge": "−2", "unpaired_electrons": 0, "carriers": "on or beside the defect", "lowest_of_the_charges_tried_at_fermi_levels": "above 3.76 eV", "formation_energy_in_r2scan_ev": 11.39, "correction_included_in_hse06_ev": 0.79, "bonds_of_the_added_Ga": "O at 2.10, O at 2.16 Å", "unpaired_electrons_tried_in_either_method": [0, 2], "starts": {"HSE06": 2, "r²SCAN": 26}, "largest_force_ev_per_angstrom": 0.021, "relaxed_positions_of_atoms_that_moved_over_0.15_angstrom": {"La22": [6.73, 5.01, 2.31], "La28": [3.57, 5.9, 0.34], "La39": [4.77, 1.96, 8.1], "La41": [8.23, 1.86, 3.26], "O42": [8.74, 0.04, 1.96], "O44": [1.21, 3.94, 2.95], "O47": [5.96, 3.96, 8.62], "O51": [8.84, 3.9, 7.56], "O53": [9.21, 4.33, 10.42], "O54": [8.24, 8.4, 2.23], "O61": [5.25, 3.87, 0.82], "O62": [2.45, 4.07, 5.46], "O64": [6.03, 1.32, 3.38], "O65": [5.24, 2.74, 5.83], "O68": [5.68, 5.96, 10.61], "O69": [3.4, 4.93, 9.19], "O70": [0.53, 1.98, 5.05], "O74": [2.89, 9.68, 8.83], "O75": [6.96, 1.33, 7.86], "O77": [3.86, 3.21, 3.17], "O78": [5.21, 7.05, 1.59], "O85": [7.52, 3.92, 4.1], "O86": [8.27, 5.9, 0.84], "O88": [6.01, 6.49, 4.14], "O90": [4.73, 11.22, 6.77], "O94": [11.29, 6.54, 6.75], "Ga105": [10.22, 4.68, 4.22]}}]}